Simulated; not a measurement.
{"conductor": "CuAl2 (θ phase)", "boundary": "(211) twin boundary", "disorientation_deg": 68, "guest": "B as an interstitial", "series": ["The resistance that guests add to the (211) twin boundary of CuAl2 (θ phase)", "The resistance that B adds to conductors' grain boundaries"], "method": "Landauer transmission at zero bias between two semi-infinite perfect crystals, from plane-wave PAW DFT in our DFT code, in r²SCAN, PBEsol and LAK (the meta-GGA of Lebeda, Aschebrock and Kümmel), all on one structure. The junction's potential comes from a slab of 121 atoms, with about 15 Å or more of each crystal, k-points that span 38 Å or more, a Gaussian smearing of 0.1 eV and no search for lower electronic states. Each crystal's potential comes from a bulk run of its own. The plane waves fade out smoothly around 450 eV in r²SCAN, 360 eV in PBEsol and 570 eV in LAK. The conductance per area, G, is averaged over the electrons' energies at 300 K, with the atoms at rest, and is summed over 989 inequivalent k-points in r²SCAN, which the program refined. With G₁ and G₂ the perfect crystals' ballistic conductances, the specific resistance is 1/G − (1/G₁ + 1/G₂)/2, a formula that takes the arriving electrons' directions to be randomised. 1 fΩ m² is 10⁻¹⁵ Ω m². Those sizes and methods are of the cell with 2.71 guests per nm². The clean boundary has the same cutoffs, in its own repeat.", "structure_found_by": "The clean boundary is flat, ordered and at 0 K. 873 trials on interatomic potentials, ranked by the learned potential PET-MAD, proposed its forms, at the crystal's own composition. r²SCAN relaxed the best in a periodic bicrystal, whose boundaries are about 14 Å apart, and this is the lowest that ended soundly, or the simplest that ties with it. It was then set between two perfect crystals at r²SCAN's lattice, which were held at the offset of that bicrystal's grains, and r²SCAN relaxed the 19 Å between them again, in a slab with about 7 Å or more of each. At 1.36 guests per nm², a learned potential proposed the guest's sites, r²SCAN relaxed 6 of them, and the lowest sound one was taken. Each denser cell starts from that site in a smaller repeat, with no new search, so it needn't be the lowest form at its coverage, and whether it would form wasn't calculated. Every cell was relaxed as a bicrystal with guests at one of its two boundaries, whose grains could part and slide, and then between perfect crystals as the clean one was. The guests are an ordered array, and not a random one. The dilute guest had no moment over 0.1 μB, so no cell has spin.", "tests": "On 15 ordered grain boundaries in 11 conductors, 25 Å of each crystal in the slab changed the resistance by at most 0.5%. Relaxing a region about 10 Å thicker around each of those boundaries changed its resistance by at most 2%. As a second code, SIESTA with TBtrans repeated 200 of our smaller ordered boundaries in PBEsol, on the same structures and by the same formula. Of those, 95 had a guest, and 183 were drawn at random. It gave no result on 2 more. Our DFT code's whole resistance differed from SIESTA's by a median 1.3%, and by at most 20%. In seven null tests, in which the guest was the host's own atom in a shaken supercell, the resistance came within 1.5% of the clean boundary's, and our margin for a real change is twice that. Without the refined run, what the guests add in the main method moved by a median 0.2% of the clean boundary's resistance, and by at most 3%, in 51 cells of 19 cases. A null test at copper's coherent twin was then 3.6% off, so without that run the margin is 7% at a boundary that reflects under a tenth.", "lab_check": "We found no usable measurement of what a known amount of an impurity adds to a boundary's resistance. On elemental metals' clean boundaries this method missed its lab check, as in earlier studies, since real polycrystals resisted up to several times as much.", "doubts": ["Some of these results are doubtful; see the notes after them."], "the_dilute_site": {"about": "In r²SCAN, PBEsol and RPBE, on r²SCAN's structures, scaled to each method's lattice, at a fixed length and at 0 K. A negative energy favours the boundary over the guest's lowest such site in the bulk. In 20 tests, twice the area moved such an energy by about 0.04 eV on average (3 to 6% of the mean size), and by 0.2 eV at most. The lab check above isn't of these energies.", "sort": "an added atom", "distance_from_the_boundary's_plane_A": 0.07, "segregation_energy_eV": {"r²SCAN": -0.62, "PBEsol": -0.64, "RPBE": -0.53}}, "by_coverage": [{"guests_per_nm2": 1.36, "guests'_spacing_along_their_rows_and_between_those_A": [8.4, 8.8], "doubts": ["Some of these results are doubtful; see the notes after them."], "results": {"r²SCAN": {"specific_resistance_fOhm_m2": 0.985, "conductance_per_fOhm_m2": 0.4911, "perfect_crystal's_ballistic_conductance_per_fOhm_m2": 0.951, "percent_of_channels_reflected": 48.4, "program's_estimate_of_the_k_sum's_error_in_the_conductance_percent": 0.8}, "PBEsol": {"specific_resistance_fOhm_m2": 0.937, "conductance_per_fOhm_m2": 0.5126, "perfect_crystal's_ballistic_conductance_per_fOhm_m2": 0.986, "percent_of_channels_reflected": 48.0, "program's_estimate_of_the_k_sum's_error_in_the_conductance_percent": 0.8}, "LAK": {"specific_resistance_fOhm_m2": 1.02, "conductance_per_fOhm_m2": 0.479, "perfect_crystal's_ballistic_conductance_per_fOhm_m2": 0.933, "percent_of_channels_reflected": 48.6, "program's_estimate_of_the_k_sum's_error_in_the_conductance_percent": 0.7}}, "clean_boundary's_specific_resistance_fOhm_m2": {"r²SCAN": 0.914, "PBEsol": 0.867, "LAK": 0.948}, "added_resistance_fOhm_m2": {"r²SCAN": 0.071, "PBEsol": 0.07, "LAK": 0.068}, "added_as_percent_of_the_clean": {"r²SCAN": 8, "PBEsol": 8, "LAK": 7}, "agreement": "All 3 methods with a value have it raise the resistance, by 7% to 8%.", "in_r²SCAN": {"guest's_neighbours_within_1.25_times_its_shortest_bonds_A": {"Al": [2.17, 2.2, 2.21, 2.24, 2.24, 2.27], "Cu": [2.26]}, "widening_over_the_clean_boundary_A": 0.06, "grains'_slide_from_the_start_A": 0.2, "largest_change_in_a_distance_under_3.5_A_from_the_start_A": 0.09, "guest's_Bader_charge_e": "left out, as the program doubted its basins"}, "notes_on_the_results": {"doubts": ["In r²SCAN and PBEsol and LAK this cell or the clean one lacks the second, refined self-consistent run, so their difference is less sure."]}}, {"guests_per_nm2": 2.71, "guests'_spacing_along_their_rows_and_between_those_A": [4.9, 7.6], "doubts": ["Some of these results are doubtful; see the notes after them."], "results": {"r²SCAN": {"specific_resistance_fOhm_m2": 1.11, "conductance_per_fOhm_m2": 0.4631, "perfect_crystal's_ballistic_conductance_per_fOhm_m2": 0.951, "percent_of_channels_reflected": 51.3, "program's_estimate_of_the_k_sum's_error_in_the_conductance_percent": 0.8}, "PBEsol": {"specific_resistance_fOhm_m2": 1.05, "conductance_per_fOhm_m2": 0.4843, "perfect_crystal's_ballistic_conductance_per_fOhm_m2": 0.988, "percent_of_channels_reflected": 51.0, "program's_estimate_of_the_k_sum's_error_in_the_conductance_percent": 0.7}, "LAK": {"specific_resistance_fOhm_m2": 1.14, "conductance_per_fOhm_m2": 0.4518, "perfect_crystal's_ballistic_conductance_per_fOhm_m2": 0.932, "percent_of_channels_reflected": 51.5, "program's_estimate_of_the_k_sum's_error_in_the_conductance_percent": 0.8}}, "clean_boundary's_specific_resistance_fOhm_m2": {"r²SCAN": 0.914, "PBEsol": 0.867, "LAK": 0.948}, "added_resistance_fOhm_m2": {"r²SCAN": 0.194, "PBEsol": 0.186, "LAK": 0.193}, "added_as_percent_of_the_clean": {"r²SCAN": 21, "PBEsol": 21, "LAK": 20}, "agreement": "All 3 methods with a value have it raise the resistance, by 20% to 21%.", "in_r²SCAN": {"guest's_neighbours_within_1.25_times_its_shortest_bonds_A": {"Al": [2.16, 2.19, 2.22, 2.23, 2.25, 2.31], "Cu": [2.23]}, "widening_over_the_clean_boundary_A": 0.11, "grains'_slide_from_the_start_A": 0.46, "largest_change_in_a_distance_under_3.5_A_from_the_start_A": 0.42, "guest's_Bader_charge_e": "left out, as the program doubted its basins"}, "notes_on_the_results": {"doubts": ["From its start at the searched site the grains slid by 0.5 Å, and neighbours' distances changed by up to 0.4 Å. So the boundary has changed its form, and the added resistance includes that.", "In r²SCAN and PBEsol and LAK this cell or the clean one lacks the second, refined self-consistent run, so their difference is less sure."]}}], "the_boundary": {"about": "In r²SCAN, for the clean boundary in the periodic bicrystal. A bond joins unlike atoms within 3.2 Å. An atom is disturbed if its neighbours lie, as a root mean square, over a tenth of the shortest bond from their places in either grain.", "lattice_constants_A": [6.001, 6.001, 4.8], "energy_J_m2": 0.283, "excess_volume_A3_per_A2": 0.0, "repeat's_area_A2": 36.9, "the_boundary's_plane_is": "no mirror or glide plane", "disturbed_atoms_per_nm2": 35.2, "net_bonds_missing_per_nm2": 2.7, "shortest_distances_A": {"bicrystal": {"Al–Al": 2.63, "Al–Cu": 2.45, "Cu–Cu": 2.38}, "bulk": {"Al–Al": 2.7, "Al–Cu": 2.56, "Cu–Cu": 2.4}}}, "structure_at_2.71_guests_per_nm2": {"guest's_place_among_the_atoms_between_counted_from_0": 24, "repeat_in_the_plane_A": [[7.6847, 0.0, 0.0], [0.8445, 4.8015, 0.0]], "lower_crystal": {"fills_the_heights_below_A": 4.827, "vectors_A": [[0.8445, 4.8015, 0.0], [-7.6847, 0.0, 0.0], [-3.8423, -1.8753, 2.3425]], "atoms_A": [["Cu", 8.47, 4.652, 6.584], ["Cu", 6.971, 6.115, 7.755], ["Al", 12.309, 5.252, 8.288], ["Al", 6.974, 3.639, 8.393], ["Al", 9.966, 3.108, 7.968], ["Al", 9.317, 5.783, 8.714]]}, "atoms_between_A": [["Cu", 2.287, 3.188, 5.407], ["Al", 5.289, 0.185, 5.62], ["Al", 7.631, 2.317, 5.948], ["Al", 2.29, 0.711, 6.047], ["Al", 4.635, 2.859, 6.367], ["Cu", 8.478, 4.643, 6.589], ["Cu", 6.132, 1.308, 7.756], ["Al", 2.271, 3.103, 7.976], ["Al", 3.782, 0.453, 8.284], ["Al", 6.972, 3.638, 8.393], ["Al", 0.769, 0.969, 8.741], ["Cu", 4.622, 2.8, 8.893], ["Cu", 3.088, 4.234, 10.113], ["Al", 6.109, 1.299, 10.315], ["Al", 3.082, 1.769, 10.632], ["Al", 0.739, 3.39, 10.634], ["Al", 5.459, 3.973, 11.032], ["Cu", 0.747, 0.938, 11.355], ["Cu", 6.871, 2.439, 12.487], ["Al", 3.131, 4.34, 12.614], ["Al", 4.541, 1.64, 12.821], ["Al", 7.649, 4.744, 12.978], ["Al", 1.452, 2.044, 13.538], ["Cu", 5.313, 4.065, 13.689], ["B", 3.457, 2.957, 14.247], ["Cu", 7.248, 3.117, 14.922], ["Al", 3.353, 0.99, 15.195], ["Al", 1.899, 3.94, 15.507], ["Al", 6.371, 0.729, 15.645], ["Al", 4.868, 3.209, 15.983], ["Cu", 1.024, 1.587, 16.103], ["Cu", 2.492, 0.134, 17.331], ["Al", 7.229, 3.152, 17.496], ["Al", 4.828, 0.971, 17.855], ["Al", 2.46, 2.61, 17.975], ["Al", 0.158, 0.496, 18.262], ["Cu", 4.829, 3.455, 18.456], ["Cu", 6.323, 2.012, 19.628], ["Al", 2.486, 0.203, 19.864], ["Al", 0.97, 2.882, 20.183], ["Al", 6.315, 4.48, 20.299], ["Al", 3.973, 2.335, 20.594], ["Cu", 0.135, 0.551, 20.811], ["Cu", 2.477, 3.879, 21.977], ["Al", 6.321, 2.086, 22.192], ["Al", 4.82, 4.741, 22.518], ["Al", 1.636, 1.55, 22.62], ["Al", 7.815, 4.217, 22.937], ["Cu", 3.975, 2.415, 23.155]], "upper_crystal": {"fills_the_heights_above_A": 23.736, "vectors_A": [[-0.8445, -4.8015, 0.0], [7.6847, 0.0, 0.0], [3.8423, 1.8753, 2.3425]], "atoms_A": [["Cu", 0.131, 0.535, 20.808], ["Cu", 1.63, -0.928, 21.979], ["Al", -3.708, -0.065, 22.513], ["Al", 1.627, 1.548, 22.617], ["Al", -1.364, 2.079, 22.192], ["Al", -0.716, -0.596, 22.938]]}}, "notes_on_the_results": {"doubts": ["Its disturbed atoms lie in separate layers, or spread over more than 9 Å, so it may include a fault beside the named boundary, and its values are those of the whole."]}, "run_times": ["r²SCAN relaxation between two leads, in our DFT code (84 atoms): 11 s on one H200.", "r²SCAN relaxation of a bicrystal and its third vector, in our DFT code, 2 runs (144 to 145 atoms): 108 to 178 s each on 32 vCPUs (AMD EPYC 9755).", "r²SCAN relaxation between two leads, in our DFT code, 2 runs (85 to 169 atoms): 87 to 100 s each on 32 vCPUs (AMD EPYC 9755, Intel Xeon).", "r²SCAN transmission in our DFT code, 3 runs (120 to 241 atoms): 2,282 to 6,974 s each on 32 vCPUs (AMD EPYC 9755, Intel Xeon).", "PBEsol transmission in our DFT code, 3 runs (120 to 241 atoms): 1,259 to 5,583 s each on 32 vCPUs (AMD EPYC 9755, Intel Xeon).", "LAK transmission in our DFT code, 3 runs (120 to 241 atoms): 1,526 to 7,289 s each on 32 vCPUs (AMD EPYC, AMD EPYC 9755).", "r²SCAN relaxation of a bicrystal and its third vector, in our DFT code, 2 runs (72 to 73 atoms): 87 to 90 s each on 16 vCPUs (Intel Xeon)."]}